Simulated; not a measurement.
{"formula": "VNi2Pt", "space_group": "I4/mmm", "property": "Bader charges", "method": {"name": "r²SCAN, with Bader's analysis of the density", "program": "our DFT code", "known_error": "In our tests on over 100 crystals, our DFT code's and VASP's mean charges of an element differed by 0.01 e in the median, and by about 0.3 e at most, in perchlorates, where our DFT code's match a calculation with all the electrons."}, "notes": ["A Bader charge is not an oxidation state: in a salt it's usually smaller, and in an alloy it also counts how the atoms share the space.", "Our own script averages the atoms' charges, and gives any maximum of the density on a bond between two like atoms of a non-metal or metalloid to those atoms.", "Electrons between the atoms, as in an electride, count as an atom's unless the density has a maximum there.", "The values leave out spin–orbit coupling.", "The remaining notes are on the crystal's structure and ground state.", "r²SCAN can give a metal moments that are too large, or that the real one lacks, and can choose the wrong order."], "values": {"mean_charges_e": {"V": 1.27, "Ni": -0.11, "Pt": -1.04}, "mean_basin_volumes_Å3": {"V": 9.1, "Ni": 11.2, "Pt": 17.6}}, "structure": {"cell": {"a": 3.645, "c": 7.371}, "sites": [["V", "2a", 0, 0, 0], ["Ni", "4d", 0, 0.5, 0.25], ["Pt", "2b", 0, 0, 0.5]], "relaxed_in": "r²SCAN", "starting_structure": "a calculated one from the Open Quantum Materials Database"}, "ground_state": {"method": "r²SCAN", "program": "our DFT code", "energy_above_hull_meV_per_atom": 41, "magnetic_order": "antiferromagnetic"}, "notes_on_the_results": {"notes": ["The remaining notes are on the crystal's structure and ground state.", "The crystal lies 41 meV per atom above another structure of this formula, one from Alexandria in space group I-4m2."]}, "run_times": {"this_property": ["Our DFT code, r²SCAN single point with Bader charges (8 atoms, 2,400 k-points, spin-polarised): 75 s on 16 vCPUs (Intel Xeon)."]}}